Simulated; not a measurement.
{"formula": "LuCo3B2", "space_group": "P6/mmm", "property": "relaxed structure and ground state", "method": {"name": "RPBE", "program": "dft", "in_general": "The crystal is relaxed with density functional theory in a plane-wave PAW code, using RPBE, a GGA functional, with spin. DFT starts from a learned potential's guess (PET-MAD or PET-OMat) where that lies near the starting structure, and from the starting structure too where the guess goes far. A few collinear magnetic orders are tried wherever a moment survives, and the relaxation keeps the starting symmetry unless such an order lowers it. All this is at 0 K, for perfectly ordered crystals, without zero-point energy, spin–orbit coupling, a Hubbard U or long-range dispersion forces."}, "values": {"volume_Å3_per_atom": 10.88, "density_g_per_cm3": 9.49, "formation_energy_eV_per_atom": -0.481, "band_gap_eV": 0.0, "magnetic_order": "none"}, "structure": {"cell": {"a": 4.985, "c": 3.034}, "sites": [["Lu", "1a", 0, 0, 0], ["Co", "3g", 0.5, 0, 0.5], ["B", "2c", "1/3", "2/3", 0]], "relaxed_in": "RPBE", "starting_structure": "a measured one from the Crystallography Open Database", "before_relaxation": {"space_group": "P6/mmm", "cell": {"a": 4.959, "c": 3.035}, "sites": [["Lu", "1a", 0, 0, 0], ["Co", "3g", 0.5, 0, 0.5], ["B", "2c", "1/3", "2/3", 0]]}}, "measured": ["Measured at an unlisted temperature: a = 4.959 Å and c = 3.035 Å (Dopovidi Akademii Nauk Ukrains'koi RSR, Seriya A: Fiziko-Tekhnichni ta Matematichni Nauki, page 939, 1969; COD 1510620). The relaxed volume is 1.0% larger."], "notes_on_the_results": {"notes": ["Relaxed LuCo₃B₂: space group P6/mmm, 6 atoms in the primitive cell, 10.88 Å³ per atom, 9.49 g/cm³", "Neighbours: Lu has 6 B at 2.88 Å, 12 Co at 2.92 Å and 2 Lu at 3.03 Å. Co has 4 B at 2.09 Å, 4 Co at 2.49 Å and 4 Lu at 2.92 Å. B has 6 Co at 2.09 Å and 3 Lu at 2.88 Å [BCo₆Lu₃ tricapped trigonal prism].", "Formation energy: −0.481 eV per atom, from hcp Lu (space group P6_3/mmc), ferromagnetic hcp Co (space group P6_3/mmc) and α-rhombohedral B (space group R-3m).", "Magnetism: no moments. No lower state came from starting with parallel or opposed spins.", "Band gap (RPBE): none, so it is a metal. The density of states at the Fermi level, averaged over about 0.1 eV, is 0.53 per eV per atom."]}, "run_times": {"this_calculation": ["RPBE single point, 12 runs: from 4 s (6 atoms, 588 k-points, light settings) to 38 s (12 atoms, 288 k-points, spin-polarised, light settings) on 4 vCPUs, summing to 2.0 min.", "RPBE relaxation, 2 runs (6 atoms, 6 steps): 8 s (768 k-points) and 10 s (1,600 k-points) on 4 vCPUs (AMD EPYC).", "RPBE single point with band energies (6 atoms, 832 k-points, bands at 272 k-points): 6 s on 4 vCPUs (AMD EPYC).", "Together these used 9.5 vCPU-minutes."]}}